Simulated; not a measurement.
{"formula": "CuInSb2S5", "space_group": "Cmc2_1", "property": "electric field gradients and quadrupole couplings", "method": {"name": "r²SCAN", "program": "dft", "known_error": "In our tests on 74 crystals, 83 quadrupole couplings of various elements lay typically 10% from the measured ones, and within 25% four times in five, though small ones can be far off."}, "notes": ["The gradients are for atoms at rest. Vzz is the tensor's principal value of largest size. A coupling is the size of eQVzz/h, for the isotope's tabulated quadrupole moment Q (Stone, IAEA, INDC(NDS)-0833, 2021). A site's number counts its element's sites in the structure's order.", "Spin–orbit coupling is left out, which can move the gradients at and beside In and Sb. In our tests it moved some heavy elements' by next to nothing, and Bi's in Bi₂Se₃ by over half.", "The remaining notes are on the crystal's structure and ground state.", "r²SCAN puts Cu's and Ag's filled d levels too high, so such a compound's gap is typically 0.6 to 1.1 eV too narrow, and can close."], "caution": "Some of these results are doubtful; see the notes after them.", "structure": {"cell": {"a": 3.748, "b": 17.716, "c": 12.089}, "sites": [["Cu", "4a", 0, 0.0635, 0], ["In", "4a", 0, 0.2774, 0.4442], ["Sb", "4a", 0, 0.3991, 0.2075], ["Sb", "4a", 0, 0.406, 0.8001], ["S", "4a", 0, 0.0042, 0.1671], ["S", "4a", 0, 0.1325, 0.4392], ["S", "4a", 0, 0.1854, 0.0698], ["S", "4a", 0, 0.2032, 0.7824], ["S", "4a", 0, 0.4647, 0.3965]], "relaxed_in": "r²SCAN", "starting_structure": "a calculated one from the Alexandria database"}, "values": {"sites": {"Cu": {"Vzz_1e21_V_per_m2": -1.77, "asymmetry": 0.5, "Vzz_axis": "at 65° to its shortest bond (to S)", "isotope": "63Cu", "quadrupole_coupling_size_MHz": 9.43, "highest_NQR_line_MHz": 4.91}, "In": {"Vzz_1e21_V_per_m2": 11.7, "asymmetry": 0.46, "isotope": "115In", "quadrupole_coupling_size_MHz": 219, "highest_NQR_line_MHz": 35.9}, "Sb1": {"Vzz_1e21_V_per_m2": -12.2, "asymmetry": 0.31, "isotope": "121Sb", "quadrupole_coupling_size_MHz": 160, "highest_NQR_line_MHz": 47.1}, "Sb2": {"Vzz_1e21_V_per_m2": -14.5, "asymmetry": 0.05, "isotope": "121Sb", "quadrupole_coupling_size_MHz": 190, "highest_NQR_line_MHz": 56.9}, "S1": {"Vzz_1e21_V_per_m2": -5.94, "asymmetry": 0.17, "isotope": "33S", "quadrupole_coupling_size_MHz": 9.96, "highest_NQR_line_MHz": 5.01}, "S2": {"Vzz_1e21_V_per_m2": -6.84, "asymmetry": 0.0, "isotope": "33S", "quadrupole_coupling_size_MHz": 11.5, "highest_NQR_line_MHz": 5.74}, "S3": {"Vzz_1e21_V_per_m2": 5.29, "asymmetry": 0.87, "isotope": "33S", "quadrupole_coupling_size_MHz": 8.88, "highest_NQR_line_MHz": 4.97}, "S4": {"Vzz_1e21_V_per_m2": -10.4, "asymmetry": 0.3, "isotope": "33S", "quadrupole_coupling_size_MHz": 17.5, "highest_NQR_line_MHz": 8.87}, "S5": {"Vzz_1e21_V_per_m2": -12.4, "asymmetry": 0.28, "isotope": "33S", "quadrupole_coupling_size_MHz": 20.8, "highest_NQR_line_MHz": 10.5}}}, "ground_state": {"method": "r²SCAN", "program": "dft", "energy_above_hull_meV_per_atom": 74, "magnetic_order": "none"}, "notes_on_the_results": {"notes": ["By Löwdin's projections, Cu's d orbitals hold 9.77 electrons, and dxy + dx²−y² − (dxz + dyz)/2 − dz² is +0.01, with z along the axis of Vzz. These counts move charge from anions to cations, so they compare only between sites with like neighbours, and to about 0.03 electron. A positive imbalance makes Vzz more positive, but uneven p orbitals, which aren't counted, often outweigh it.", "Where the asymmetry is near 1, Vzz's sign and axis say little."]}, "run_times": {"this_property": ["r²SCAN single point with electric field gradients (18 atoms, 120 k-points): 40 s on 4 vCPUs (AMD EPYC).", "r²SCAN single point (18 atoms, 120 k-points): 99 s on 4 vCPUs (Intel Xeon).", "Together these used 9.3 vCPU-minutes."]}}